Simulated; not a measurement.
{"formula": "Zr2Pt", "space_group": "I4/mcm", "property": "orbital make-up of the electronic states", "method": {"name": "r²SCAN, with Löwdin's projections of the states", "program": "our DFT code", "known_error": "In our tests on 61 crystals, our DFT code and VASP agreed within 0.05 eV on a centre and 1 point on a share nine times in ten, but another choice of orbitals often changes a share by 10 to 60% of itself, and typically moves a centre by 0.1 eV, or by 0.3 for an early metal's d and 0.7 for a metal's p."}, "notes": ["Our DFT code projects the states on free atoms' orbitals, made orthogonal by Löwdin's method, and our own script averages over energy, so counts and shares are approximate.", "A shell's centre is the mean energy of the middle 80% of its filled states, over all its element's atoms, and its marks are the means around their 10% and 90% points. Its count includes its share of the bonds, so a formally empty shell has one too.", "Energies are from the Fermi level, and states are counted down to −12 eV, or −17 for Zr 4d. A shell may have gaps between its marks, so its centre is a mean and needn't be a level. Weight in a distant band can pull a mark far out, and the centre too.", "Densities of states are of both spins, and are converged to about 5%, except beside narrow peaks and in dips. Those at the Fermi level are averaged over about 0.1 eV, so beside a steep edge they take in its tail.", "The rest of the states lies in shells that aren't named, such as most elements' outer s, or in no orbital, as between the atoms. Most metals' empty p shells aren't projected on, so their neighbours' counts and shares take in part of that weight.", "These states are calculated without spin–orbit coupling, which would split Pt 5d."], "caution": "The crystal's structure or ground state is in some doubt; see the notes after the results.", "values": {"filled_shells": {"Zr 4d": {"electrons_per_atom": 3.0, "centre_eV": -1.6, "lower_mark_eV": -4.8, "upper_mark_eV": -0.2}, "Pt 5d": {"electrons_per_atom": 8.8, "centre_eV": -4.2, "lower_mark_eV": -5.4, "upper_mark_eV": -2.5}}, "states_at_the_fermi_level_per_eV_per_atom": 0.99, "mean_states_per_eV_per_atom_in_ranges_from_the_fermi_level": {"−1.5 to 0 eV": 1.03, "−0.3 to 0 eV": 1.42, "0 to 0.3 eV": 0.75, "0 to 1.5 eV": 0.82}, "shares_at_the_fermi_level_percent": {"Zr 4d": 75, "Pt 5d": 6, "the rest": 18}, "states_at_the_fermi_level_per_eV_per_atom_of_its_element": {"Zr 4d": 1.12, "Pt 5d": 0.19}}, "structure": {"cell": {"a": 6.659, "c": 5.494}, "sites": [["Zr", "8h", 0.1601, 0.6601, 0], ["Pt", "4a", 0, 0, 0.25]], "relaxed_in": "r²SCAN", "starting_structure": "a calculated one from the Alexandria database"}, "ground_state": {"method": "r²SCAN", "program": "our DFT code", "energy_above_hull_meV_per_atom": 0, "magnetic_order": "none"}, "notes_on_the_results": {"notes": ["Within 1.5 eV of the Fermi level the density of states, per eV and atom and averaged over about 0.1 eV, is highest (1.62) at −0.40 eV. It stays above half of that from −0.93 to +0.13 eV. Within 1.5 eV of the Fermi level it is lowest (0.40) at −1.45 eV.", "The remaining notes are on the crystal's structure and ground state.", "Learned potentials relaxed some other structures of this formula and put them higher, and DFT didn't calculate them, so one may still be lower."]}, "run_times": {"this_property": ["Our DFT code, r²SCAN single point with density of states (6 atoms, 9×9×9 k-mesh, 16×16×16 k-mesh for the density of states): 13 s on 16 vCPUs (AMD EPYC)."]}}